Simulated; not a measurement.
{"formula": "Ba2CaLaSe4", "space_group": "P2/m", "property": "Bader charges", "method": {"name": "r²SCAN+rVV10, with Bader's analysis of the density", "program": "our DFT code", "known_error": "In our tests on over 100 crystals, our DFT code's and VASP's mean charges of an element differed by 0.01 e in the median, and by about 0.3 e at most, in perchlorates, where our DFT code's match a calculation with all the electrons."}, "notes": ["A Bader charge is not an oxidation state: in a salt it's usually smaller, and in an alloy it also counts how the atoms share the space.", "Our own script averages the atoms' charges, and gives any maximum of the density on a bond between two like atoms of a non-metal or metalloid to those atoms.", "Electrons between the atoms, as in an electride, count as an atom's unless the density has a maximum there."], "values": {"mean_charges_e": {"Ba": 1.33, "Ca": 1.49, "La": 1.73, "Se": -1.47}, "mean_basin_volumes_Å3": {"Ba": 28.0, "Ca": 14.6, "La": 23.3, "Se": 38.5}}, "structure": {"cell": {"a": 7.634, "b": 4.413, "c": 7.794, "beta": 109.12}, "sites": [["Ba", "1a", 0, 0, 0], ["Ba", "1e", 0.5, 0.5, 0], ["Ca", "1f", 0, 0.5, 0.5], ["La", "1g", 0.5, 0, 0.5], ["Se", "2m", 0.2387, 0, 0.7227], ["Se", "2n", 0.255, 0.5, 0.2743]], "relaxed_in": "r²SCAN+rVV10", "starting_structure": "a calculated one from the Alexandria database"}, "ground_state": {"method": "r²SCAN+rVV10", "program": "our DFT code", "energy_above_hull_meV_per_atom": 39, "magnetic_order": "none"}, "run_times": {"this_property": ["Our DFT code, r²SCAN+rVV10 single point with Bader charges (8 atoms, 384 k-points): 22 s on 16 vCPUs (Intel Xeon)."]}}